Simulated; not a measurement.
{"formula": "CsCuCrF6", "space_group": "Imma", "property": "band gap and magnetic moments under pressure", "method": {"name": "r²SCAN+U (U = 1 eV on Cr), from cells of slightly less and more volume with the shape and atoms relaxed, at 0 K", "program": "dft", "known_error": "In our tests of r²SCAN on nine mostly stiff crystals without moments, the gap's dE/d ln V was on average 1.0 eV from the measured one and its dE/dP 7 meV per GPa, though a soft crystal's error per GPa can be many times that, and those tests say nothing of a magnet's slopes."}, "notes": ["The remaining notes are on the crystal's structure and ground state.", "r²SCAN+U can choose the wrong magnetic order, or give one to a crystal that really has none."], "caution": "Some of these results are doubtful; see the notes after them.", "structure": {"cell": {"a": 7.066, "b": 7.379, "c": 10.552}, "sites": [["Cs", "4e", 0, 0.25, 0.6202], ["Cu", "4c", 0.25, 0.25, 0.25], ["Cr", "4a", 0, 0, 0], ["F", "4e", 0, 0.25, 0.3138], ["F", "4e", 0, 0.25, 0.9433], ["F", "16j", 0.1926, 0.0457, 0.1211]], "relaxed_in": "r²SCAN+U (U = 1 eV on Cr)", "starting_structure": "a calculated one from the Materials Project"}, "values": {"gap_slope_with_pressure_meV_per_GPa": -1.8, "gap_slope_with_log_volume_eV": 0.11, "least_direct_gap_slope_with_log_volume_eV": 0.13, "log_moment_slope_with_log_volume": 0.04, "hydrostatic_bulk_modulus_GPa": 58.0}, "ground_state": {"method": "r²SCAN+U", "program": "dft", "energy_above_hull_meV_per_atom": 0, "band_gap_eV": 0.97, "magnetic_order": "antiferromagnetic"}, "notes_on_the_results": {"notes": ["With 2% less and more volume (steps of 0.02 in ln V), and the shape and atoms relaxed, in the same magnetic order, the pressure changes by +1.21 and −1.11 GPa, which is a bulk modulus of 58.0 GPa. Each 1% of volume changes a by 0.29%, b by 0.20% and c by 0.51%.", "The r²SCAN+U gap changes by −3 meV when squeezed and by +2 meV when stretched, so dE/d ln V is 0.11 eV and dE/dP is −1.8 meV per GPa.", "The least direct gap changes by −3 meV when squeezed and by +2 meV when stretched, so its dE/d ln V is 0.13 eV and its dE/dP is −2.2 meV per GPa.", "The integral of the spin density's size, which is 0.45 μB per atom, changes by −0.07% when squeezed and by +0.07% when stretched, so d ln m/d ln V is 0.04.", "In this method a strain lowers the structure's energy, so it is mechanically unstable, and these results are for it with its symmetry kept.", "A slope of under 1 eV in the volume is within the method's error, so even its sign is unsure.", "The remaining notes are on the crystal's structure and ground state.", "In its magnetic order, a distortion strains the crystal by up to 0.2% and shifts atoms by up to 0.02 Å, which is averaged out in the structure that is given.", "The crystal has moments on Cu, which has no U, and in our tests on such compounds the gap in r²SCAN+U was typically a third of HSE06's."]}, "run_times": {"this_property": ["r²SCAN+U relaxation in a fixed cell, 7 runs (36 atoms, 72 k-points, spin-polarised): from 2.3 min (1 step) to 5.6 min (5 steps) on 16 vCPUs (Intel Xeon), summing to 30 min.", "r²SCAN+U single point with band energies, 3 runs (36 atoms, 72 k-points, bands at 15 k-points, spin-polarised): 56 to 70 s each on 16 vCPUs (Intel Xeon), summing to 3.2 min.", "Together these used 8.9 vCPU-hours."]}}